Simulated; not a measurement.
{"formula": "AgCuIn2Se4", "space_group": "I-4", "property": "Bader charges", "method": {"name": "r²SCAN+rVV10, with Bader's analysis of the density", "program": "our DFT code", "known_error": "In our tests on over 100 crystals, our DFT code's and VASP's mean charges of an element differed by 0.01 e in the median, and by about 0.3 e at most, in perchlorates, where our DFT code's match a calculation with all the electrons."}, "notes": ["A Bader charge is not an oxidation state: in a salt it's usually smaller, and in an alloy it also counts how the atoms share the space.", "Our own script averages the atoms' charges, and gives any maximum of the density on a bond between two like atoms of a non-metal or metalloid to those atoms.", "The remaining notes are on the crystal's structure and ground state.", "r²SCAN+rVV10 puts Cu's and Ag's filled d levels too high, so such a compound's gap is typically 0.6 to 1.1 eV too narrow, and can close."], "values": {"mean_charges_e": {"Ag": 0.3, "Cu": 0.43, "In": 1.12, "Se": -0.74}, "mean_basin_volumes_Å3": {"Ag": 23.4, "Cu": 15.6, "In": 21.2, "Se": 31.3}}, "structure": {"cell": {"a": 5.914, "c": 11.824}, "sites": [["Ag", "2a", 0, 0, 0], ["Cu", "2c", 0, 0.5, 0.25], ["In", "2b", 0, 0, 0.5], ["In", "2d", 0, 0.5, 0.75], ["Se", "8g", 0.234, 0.2628, 0.3678]], "relaxed_in": "r²SCAN+rVV10", "starting_structure": "a calculated one from the Materials Project"}, "ground_state": {"method": "r²SCAN+rVV10", "program": "our DFT code", "energy_above_hull_meV_per_atom": 4, "magnetic_order": "none"}, "run_times": {"this_property": ["Our DFT code, r²SCAN+rVV10 single point with Bader charges (8 atoms, 200 k-points): 46 s on 4 vCPUs (Intel Xeon)."]}}